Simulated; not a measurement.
{"formula": "K2O", "space_group": "Fm-3m", "property": "relaxed structure and ground state", "method": {"name": "revPBE+D3", "program": "dft", "in_general": "The crystal is relaxed with density functional theory in a plane-wave PAW code, using revPBE+D3, with spin. That is revPBE, a GGA functional, with the D3(BJ) correction for dispersion forces. DFT starts from a learned potential's guess (PET-MAD or PET-OMat) where that lies near the starting structure, and from the starting structure too where the guess goes far. A few collinear magnetic orders are tried wherever a moment survives, and the relaxation keeps the starting symmetry unless such an order lowers it. All this is at 0 K, for perfectly ordered crystals, without zero-point energy, spin–orbit coupling or a Hubbard U."}, "structure": {"cell": {"a": 6.398}, "sites": [["K", "8c", 0.25, 0.25, 0.25], ["O", "4a", 0, 0, 0]], "relaxed_in": "revPBE+D3", "starting_structure": "a measured one from the Crystallography Open Database", "before_relaxation": {"space_group": "Fm-3m", "cell": {"a": 6.436}, "sites": [["K", "8c", 0.25, 0.25, 0.25], ["O", "4a", 0, 0, 0]]}}, "values": {"volume_Å3_per_atom": 21.82, "density_g_per_cm3": 2.39, "formation_energy_eV_per_atom": -1.129, "band_gap_eV": 2.04, "least_direct_gap_eV": 2.52, "magnetic_order": "none"}, "measured": ["Measured at an unlisted temperature: a = 6.436 Å (Zintl et al., Zeitschrift für Elektrochemie und angewandte physikalische Chemie 40, 588, 1934; COD 1010878). Cells that old were often given in kX units, and so may be 0.2% too short. The relaxed volume is 1.8% smaller."], "notes_on_the_results": {"notes": ["Relaxed K₂O: space group Fm-3m, 3 atoms in the primitive cell, 21.82 Å³ per atom, 2.39 g/cm³", "Neighbours: K has 4 O at 2.77 Å [KO₄ tetrahedron]. O has 8 K at 2.77 Å [OK₈ cube]. The shortest K–K distance is 3.20 Å.", "Formation energy: −1.129 eV per atom, from bcc K (space group Im-3m) and O₂ molecules.", "Magnetism: no moments survive from a start with parallel spins.", "Band gap (revPBE+D3): 2.04 eV, indirect, from X to Γ. The least direct gap is 2.52 eV, at Γ."]}, "run_times": {"this_calculation": ["revPBE+D3 single point, 2 runs (3 atoms): 4 s (8×8×8 k-mesh) and 5 s (5×5×5 k-mesh, spin-polarised) on 4 vCPUs (AMD EPYC).", "revPBE+D3 relaxation (3 atoms, 5×5×5 k-mesh, 4 steps): 6 s on 4 vCPUs (AMD EPYC).", "revPBE+D3 single point with band energies, 3 runs (3 atoms, 5×5×5 k-mesh): from 4 s (bands at 12 k-points) to 5 s (bands at 47 k-points) on 4 vCPUs (AMD EPYC), summing to 13 s.", "s-dftd3, D3 dispersion energies at several volumes (3 atoms): 2 s on 4 vCPUs (AMD EPYC).", "Together these used 2.0 vCPU-minutes."]}}